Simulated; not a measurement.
{"material": "amorphous SiO₂/largely crystalline HfO₂ with an oxide layer of 75% V and 25% Sc", "family": "dipole layers between amorphous silica and largely crystalline hafnia", "design": {"dopant": "V", "codopant": "Sc", "share": 25}, "added_cations_1e14_per_cm2": {"Sc": 1.81, "V": 5.44}, "method": "Learned potentials made this structure. NEP89 quenched the two films, and PET-MAD relaxed them, and then, with every mass set to 25 u, melted the middle of the stack at 5000 K, held it at 3200 K for 4.5 ps, cooled it to 1400 K in 9 ps and then to 100 K, and relaxed it. r²SCAN at 500 eV (PAW, Γ point, dipole correction) then relaxed it for up to 12 steps, towards 0.12 eV/Å. Atoms tagged 0 stayed where the potentials put them, and those tagged 2 moved as one body. The undoped stacks' and crystalline oxides' values were calculated beforehand in the DFT code, with the same PAW files. A threshold shift is the vacuum step of a blank, which is the same stack with a layer of HfO₂, less this stack's.", "check_against_measurements": "This method missed its check: for six elements, differences between mean shifts were 0.32 V off, where 0.25 was allowed and predicting no change gives 0.44. That supports a large change's direction, and not its size. The other quantities are unchecked. Measured with Sc alone, in other stacks: −0.05 V for a whole film of its oxide, with fixed charge taken out (Adachi et al., ECS Transactions 11(4), 157, 2007). No measured shift was compared for V.", "limits": "There is no silicon channel, gate metal or fixed charge, and the layer was put at the interface by hand. The potentials have no explicit long-range electrostatics. PET-MAD's energies favour large dipoles more than r²SCAN's do, so it probably exaggerates differences between layers. The slab's free faces can set its gap. The melt's height is fixed by an assumed volume for each oxide, which the added thickness mostly repeats.", "note": "This is one small glass. Its step scatters from glass to glass by 0.6 to 1.2 V, depending on the layer, so only the mean of many is a prediction. A state's shares are as the DFT code divides it among the atoms, and another division would give other shares.", "zero_of_the_shifts": "The blank only adds HfO₂ to HfO₂, which should shift nothing, yet its vacuum step lies 0.26 ± 0.05 V from that of the stack with no layer, for an unknown cause. So the zero of these shifts is unsure by about that much, and those from the blank were mostly more negative than the measured ones. This layer's mean shift is negative from the blank and positive from the stack with no layer, so the calculation doesn't show which way it moves a threshold.", "threshold_shift_of_all_cells_V": {"mean": -0.127, "standard_error": 0.072, "cells": 121, "mean_from_the_stack_with_no_layer": 0.141}, "r2SCAN": {"vacuum_step_hafnia_less_silica_eV": -2.385, "slab_gap_eV": 1.372, "highest_filled_state_shares": {"Si": 0.03, "O": 0.95, "Hf": 0.0, "V": 0.0, "Sc": 0.02}, "lowest_empty_state_shares": {"Si": 0.0, "O": 0.22, "Hf": 0.03, "V": 0.75, "Sc": 0.0}, "threshold_shift_V": 0.544, "largest_force_left_eV_per_angstrom": 0.059, "dopants": {"Sc": {"effective_coordination_number": 5.3, "oxygen_bond_angstrom": 2.115, "share_of_its_oxygens_on_Si": 0.27, "share_of_its_oxygens_on_Hf": 0.55}, "V": {"effective_coordination_number": 3.67, "oxygen_bond_angstrom": 1.732, "share_of_its_oxygens_on_Si": 0.18, "share_of_its_oxygens_on_Hf": 0.5}}, "Si_O_Si_bridges": 42, "oxygens_on_one_Si": 12, "O_O_bonds": 0}, "structure_from_the_learned_potentials": {"cell_angstrom": [10.5, 10.5, 30.0], "elements": "Si O O O O Si Si O O O Si O Si O O Si Si O Si Si O O O O O O O Si O O Si O O O O O O O Si O Si Si O O Si O Si O O O O Si O O O O Si O O O Si O O Si O O Si O O Si Si Si O O O O Hf O O Hf Hf O O O O O Hf O O O O O Hf O O O Hf O O O O O O Hf O O Hf Hf Hf O O O O O Hf O O Hf Hf Hf O O Hf O O Hf O O O O Hf Hf O O Hf O Hf O Hf Hf O Hf Hf O O O O O O O V O O O V O Sc O O V O Sc O O V V O O V O", "tags": "11111010010010001101010101001101001111001001101010010010000111100101101111211121121112111212112221221111212212122111111222222121212211222212222211111111111111111111111111", "positions_angstrom": [[9.171, 4.314, 11.813], [8.163, 5.338, 12.585], [9.892, 9.747, 11.688], [0.165, 6.181, 17.562], [10.016, 3.516, 12.938], [1.683, 9.349, 6.094], [9.339, 6.525, 9.855], [3.358, 4.165, 8.69], [4.925, 0.256, 5.852], [8.651, 7.412, 11.023], [9.61, 0.079, 6.278], [5.833, 0.377, 8.318], [4.578, 2.697, 11.156], [0.012, 7.313, 8.97], [5.95, 8.423, 5.522], [5.747, 9.278, 8.588], [7.605, 2.13, 10.093], [4.404, 4.275, 11.604], [7.364, 8.308, 6.366], [8.421, 10.448, 11.812], [2.105, 6.207, 7.937], [2.164, 3.501, 12.918], [8.967, 1.576, 6.1], [8.959, 0.11, 15.306], [4.511, 8.769, 7.643], [5.594, 8.972, 10.139], [7.072, 8.589, 7.95], [4.584, 9.181, 6.049], [8.376, 3.212, 10.964], [3.97, 2.895, 14.731], [1.116, 0.447, 8.399], [7.094, 9.61, 12.249], [8.209, 4.13, 6.79], [3.106, 8.949, 5.371], [2.55, 6.772, 16.306], [3.265, 6.673, 12.655], [7.995, 0.6, 10.411], [8.257, 7.739, 13.771], [8.014, 2.541, 7.022], [8.266, 6.064, 8.691], [7.887, 6.93, 12.432], [0.682, 6.831, 7.566], [0.907, 7.991, 6.487], [1.246, 10.46, 9.959], [5.853, 8.697, 11.71], [1.533, 2.036, 8.384], [2.64, 8.414, 16.152], [8.243, 2.182, 8.594], [2.017, 5.148, 10.723], [2.145, 10.183, 7.406], [6.48, 2.259, 6.615], [0.961, 10.174, 11.544], [10.131, 0.107, 7.836], [10.202, 5.732, 6.91], [8.623, 1.109, 12.886], [7.892, 6.78, 6.197], [8.597, 5.654, 7.141], [3.987, 2.076, 7.424], [8.492, 9.428, 5.959], [9.903, 5.221, 10.654], [3.47, 5.622, 11.432], [3.89, 6.37, 10.007], [6.033, 2.417, 10.487], [5.31, 1.259, 7.056], [0.48, 10.253, 5.4], [3.52, 2.085, 10.085], [3.064, 2.584, 8.622], [1.896, 8.948, 12.09], [4.49, 9.015, 12.513], [2.675, 5.5, 9.257], [3.11, 8.292, 12.959], [7.954, 3.872, 16.144], [0.183, 2.652, 20.515], [0.142, 1.025, 17.371], [1.969, 9.256, 22.815], [0.263, 0.082, 20.856], [7.304, 9.401, 19.315], [7.042, 9.801, 17.26], [8.968, 9.256, 22.814], [3.647, 9.36, 19.277], [2.041, 6.641, 20.506], [3.719, 8.93, 24.628], [2.11, 0.278, 18.803], [5.491, 3.034, 19.078], [3.727, 2.572, 20.812], [1.965, 1.283, 22.614], [1.871, 1.941, 17.004], [8.072, 3.344, 17.713], [5.475, 5.608, 19.473], [5.468, 4.004, 22.814], [7.144, 0.062, 20.953], [8.969, 4.008, 22.817], [7.126, 4.192, 19.32], [3.866, 7.794, 20.732], [3.718, 1.237, 24.568], [0.217, 6.489, 24.579], [3.72, 10.368, 23.097], [2.417, 5.584, 18.778], [7.219, 6.488, 24.573], [1.97, 4.007, 22.812], [4.045, 3.934, 17.162], [7.065, 7.797, 20.79], [3.703, 0.05, 20.942], [5.481, 1.501, 20.487], [0.221, 3.678, 24.627], [3.452, 5.23, 21.01], [5.468, 7.783, 24.204], [0.217, 10.37, 23.098], [9.995, 1.856, 14.008], [7.217, 3.678, 24.629], [8.83, 2.705, 15.436], [0.218, 8.931, 24.627], [8.966, 1.284, 22.617], [8.775, 0.379, 18.859], [3.746, 4.037, 19.356], [3.882, 1.278, 16.691], [2.234, 2.816, 18.824], [9.172, 1.463, 20.571], [8.891, 6.716, 20.496], [8.968, 7.784, 24.205], [8.97, 6.535, 22.62], [3.72, 6.487, 24.576], [5.468, 2.532, 24.203], [5.466, 1.283, 22.618], [0.218, 1.237, 24.57], [1.899, 1.555, 20.476], [7.216, 8.929, 24.628], [5.339, 0.181, 18.945], [5.466, 6.531, 22.62], [0.201, 5.892, 20.843], [8.968, 2.532, 24.203], [1.967, 7.785, 24.208], [1.364, 3.957, 16.609], [7.561, 5.212, 21.008], [0.219, 5.122, 23.105], [5.469, 9.254, 22.812], [3.719, 5.121, 23.103], [7.219, 1.236, 24.575], [0.34, 9.647, 18.415], [7.219, 5.12, 23.102], [1.967, 6.535, 22.623], [1.968, 2.532, 24.2], [7.22, 10.37, 23.101], [3.718, 3.678, 24.628], [5.503, 8.187, 19.058], [8.22, 5.961, 18.68], [6.301, 7.174, 12.047], [3.852, 9.106, 17.096], [1.29, 9.074, 16.758], [8.701, 5.284, 15.918], [2.628, 2.108, 13.419], [9.243, 8.129, 16.657], [2.868, 8.612, 14.545], [6.963, 7.156, 16.535], [8.445, 6.672, 16.994], [1.496, 1.785, 14.923], [7.835, 8.953, 15.268], [4.106, 1.773, 12.454], [1.211, 0.988, 12.545], [4.878, 2.912, 16.116], [1.74, 8.341, 19.409], [8.488, 1.124, 16.885], [5.673, 9.827, 15.19], [6.374, 3.927, 15.757], [1.594, 5.552, 17.184], [5.408, 10.499, 16.646], [7.44, 2.571, 20.49], [6.264, 1.551, 16.487], [5.472, 7.062, 20.414], [9.203, 8.446, 19.431]]}, "structure_after_r2SCAN": {"cell_angstrom": [10.5, 10.5, 30.0], "elements": "Si O O O O Si Si O O O Si O Si O O Si Si O Si Si O O O O O O O Si O O Si O O O O O O O Si O Si Si O O Si O Si O O O O Si O O O O Si O O O Si O O Si O O Si O O Si Si Si O O O O Hf O O Hf Hf O O O O O Hf O O O O O Hf O O O Hf O O O O O O Hf O O Hf Hf Hf O O O O O Hf O O Hf Hf Hf O O Hf O O Hf O O O O Hf Hf O O Hf O Hf O Hf Hf O Hf Hf O O O O O O O V O O O V O Sc O O V O Sc O O V V O O V O", "tags": "11111010010010001101010101001101001111001001101010010010000111100101101111211121121112111212112221221111212212122111111222222121212211222212222211111111111111111111111111", "positions_angstrom": [[9.275, 4.209, 11.739], [8.266, 5.215, 12.532], [9.973, 9.713, 11.694], [0.557, 5.992, 17.424], [10.194, 3.397, 12.797], [1.683, 9.349, 6.094], [9.375, 6.466, 9.822], [3.358, 4.165, 8.69], [4.925, 0.256, 5.852], [8.74, 7.337, 11.018], [9.61, 0.079, 6.278], [5.833, 0.377, 8.318], [4.638, 2.673, 11.095], [0.012, 7.313, 8.97], [5.95, 8.423, 5.522], [5.747, 9.278, 8.588], [7.634, 2.063, 10.077], [4.456, 4.239, 11.567], [7.364, 8.308, 6.366], [8.482, 10.392, 11.781], [2.105, 6.207, 7.937], [2.321, 3.415, 12.961], [8.967, 1.576, 6.1], [9.374, -0.042, 15.147], [4.511, 8.769, 7.643], [5.656, 8.934, 10.139], [7.072, 8.589, 7.95], [4.584, 9.181, 6.049], [8.426, 3.099, 10.973], [4.255, 2.749, 14.636], [1.116, 0.447, 8.399], [7.205, 9.505, 12.247], [8.209, 4.13, 6.79], [3.106, 8.949, 5.371], [2.906, 6.651, 16.143], [3.356, 6.614, 12.649], [8.011, 0.522, 10.384], [8.419, 7.582, 13.708], [8.014, 2.541, 7.022], [8.266, 6.064, 8.691], [7.978, 6.803, 12.385], [0.682, 6.831, 7.566], [0.907, 7.991, 6.487], [1.288, 10.407, 9.927], [5.958, 8.615, 11.688], [1.533, 2.036, 8.384], [2.925, 8.3, 16.066], [8.243, 2.182, 8.594], [2.045, 5.142, 10.736], [2.145, 10.183, 7.406], [6.48, 2.259, 6.615], [1.051, 10.084, 11.495], [10.131, 0.107, 7.836], [10.202, 5.732, 6.91], [8.662, 1.074, 12.845], [7.892, 6.78, 6.197], [8.597, 5.654, 7.141], [3.987, 2.076, 7.424], [8.492, 9.428, 5.959], [9.947, 5.119, 10.546], [3.522, 5.584, 11.405], [3.917, 6.35, 9.989], [6.071, 2.397, 10.412], [5.31, 1.259, 7.056], [0.48, 10.253, 5.4], [3.528, 2.076, 10.077], [3.064, 2.584, 8.622], [1.99, 8.86, 12.022], [4.596, 8.948, 12.482], [2.675, 5.5, 9.257], [3.213, 8.235, 12.902], [8.34, 3.691, 15.952], [0.626, 2.479, 20.401], [0.566, 0.912, 17.33], [2.433, 9.054, 22.629], [0.712, -0.102, 20.643], [7.78, 9.204, 19.125], [7.499, 9.689, 17.118], [9.432, 9.054, 22.628], [4.071, 9.172, 19.12], [2.489, 6.442, 20.332], [4.183, 8.728, 24.442], [2.593, 0.131, 18.687], [5.923, 2.847, 18.932], [4.174, 2.387, 20.644], [2.429, 1.081, 22.428], [2.268, 1.798, 16.855], [8.433, 3.184, 17.529], [5.911, 5.434, 19.294], [5.932, 3.802, 22.628], [7.58, -0.136, 20.761], [9.433, 3.806, 22.631], [7.543, 4.011, 19.148], [4.34, 7.587, 20.569], [4.182, 1.035, 24.382], [0.681, 6.287, 24.393], [4.184, 10.167, 22.911], [2.866, 5.431, 18.59], [7.683, 6.286, 24.387], [2.434, 3.806, 22.626], [4.539, 3.811, 17.026], [7.529, 7.602, 20.618], [4.2, -0.14, 20.78], [5.916, 1.301, 20.302], [0.685, 3.476, 24.441], [3.901, 5.033, 20.833], [5.932, 7.581, 24.018], [0.681, 10.169, 22.912], [10.24, 1.67, 13.776], [7.681, 3.476, 24.443], [9.254, 2.527, 15.322], [0.682, 8.729, 24.441], [9.43, 1.082, 22.431], [9.232, 0.177, 18.729], [4.184, 3.865, 19.181], [4.287, 1.136, 16.574], [2.642, 2.686, 18.681], [9.603, 1.313, 20.406], [9.355, 6.49, 20.3], [9.432, 7.582, 24.019], [9.434, 6.333, 22.434], [4.184, 6.286, 24.39], [5.932, 2.33, 24.017], [5.93, 1.081, 22.432], [0.682, 1.036, 24.384], [2.356, 1.415, 20.311], [7.68, 8.727, 24.442], [5.745, 0.019, 18.723], [5.93, 6.329, 22.434], [0.66, 5.677, 20.663], [9.432, 2.33, 24.017], [2.431, 7.583, 24.022], [1.826, 3.806, 16.438], [8.013, 5.017, 20.834], [0.683, 4.921, 22.919], [5.933, 9.052, 22.626], [4.183, 4.919, 22.917], [7.683, 1.034, 24.389], [0.762, 9.553, 18.434], [7.683, 4.918, 22.916], [2.431, 6.333, 22.437], [2.432, 2.33, 24.014], [7.684, 10.168, 22.915], [4.182, 3.476, 24.442], [5.957, 8.023, 18.88], [8.64, 5.769, 18.509], [6.393, 7.084, 12.021], [4.176, 8.943, 16.98], [1.602, 8.911, 16.761], [9.077, 5.105, 15.721], [2.85, 2.017, 13.39], [9.614, 7.909, 16.398], [2.998, 8.605, 14.474], [7.313, 6.968, 16.442], [8.827, 6.486, 16.796], [1.801, 1.572, 14.852], [8.17, 8.811, 15.18], [4.276, 1.688, 12.38], [1.353, 0.894, 12.476], [5.286, 2.78, 15.934], [2.185, 8.19, 19.353], [8.949, 0.956, 16.738], [6.012, 9.648, 15.14], [6.778, 3.74, 15.496], [1.995, 5.408, 17.016], [5.779, 10.404, 16.561], [7.886, 2.389, 20.315], [6.652, 1.417, 16.313], [5.94, 6.894, 20.223], [9.656, 8.242, 19.27]]}, "run_times": ["melt and quench of 2 cells with the learned potential PET-MAD, 64 runs (170 atoms): 3,135 to 6,532 s each on 4 vCPUs (AMD EPYC).", "r²SCAN relaxation, 127 runs (170 atoms): 95 to 1,466 s each on 16 vCPUs (AMD EPYC, Intel Xeon).", "HSE06 single point, 4 runs (170 atoms): 606 to 835 s each on 16 vCPUs (AMD EPYC)."]}